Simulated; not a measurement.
{"formula": "Nb2Ni3Al", "space_group": "P6_3/mmc", "property": "a calculation that gave no result", "of": {"calculation": "magnetocrystalline anisotropy", "settings": {"functional": "r2SCAN", "self-consistent": false}}, "method": {"name": "magnetocrystalline anisotropy, for the crystal as relaxed in r²SCAN", "program": "dft"}, "notes": ["The remaining notes are on the crystal's structure and ground state.", "r²SCAN can give a metal moments that are too large, or that the real one lacks, and can choose the wrong order."], "structure": {"cell": {"a": 4.891, "c": 7.734}, "sites": [["Nb", "4f", "1/3", "2/3", 0.0658], ["Ni", "6h", 0.8289, 0.6578, 0.25], ["Al", "2a", 0, 0, 0]], "relaxed_in": "r²SCAN", "starting_structure": "a calculated one from the Alexandria database"}, "ground_state": {"method": "r²SCAN", "program": "dft", "energy_above_hull_meV_per_atom": 17, "magnetic_order": "ferromagnetic"}, "notes_on_the_results": {"notes": ["The anisotropy is not settled, since the spins' response to spin–orbit coupling could not be solved."]}, "run_times": {"this_calculation": ["r²SCAN single point with force-theorem magnetic anisotropy, stopped by an error (12 atoms, 320 k-points, spin-polarised): 27 s on 16 vCPUs (AMD EPYC)."]}}